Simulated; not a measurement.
{"formula": "Fe2Te", "space_group": "P-3m1", "property": "relaxed structure and formation energy", "method": {"name": "r²SCAN+rVV10", "program": "dft", "known_error": "On layered crystals in our tests, it missed measured formation enthalpies by 0.08 eV per atom and volumes by 1.9% on average. Its competing phases and elements may have used any of our builds. Put on one zero, their energies agreed within 0.13 meV per atom in nine of ten, but about one magnetic run in fifty ended in another state."}, "notes": ["A learned potential took the relaxation's first steps, and DFT finished it. No distortion of lower symmetry was looked for, except any that an order of spins or orbitals brings, so the crystal may be unstable against one.", "The values with spin–orbit coupling rest on a further run, with no atom moved and the spins started along c. All the others leave it out.", "The hull is built from a list of measured and predicted phases of these elements, in the same method. Most of those were relaxed by a learned potential and then loosely by DFT, which in a few left the potential's cell as it was.", "In our tests the cohesive energies of 22 transition metals missed by 0.4 eV per atom on average, and a compound carries its elements' errors in proportion.", "The states at the Fermi level are averaged over about 0.1 eV.", "A label such as Fe1 counts that element's sites, in the structure's order.", "The formation energy is relative to ferromagnetic bcc Fe and trigonal Te.", "Our list of phases has no other structure of this formula, so none was compared.", "r²SCAN+rVV10 can give a metal moments that are too large, or that the real one lacks, and can choose the wrong order.", "r²SCAN puts the magnetic metals Cr, Fe and Co too low in energy beside many of their compounds, so this crystal's energy above the hull may be too high."], "caution": "Some of these results are doubtful; see the notes after them.", "values": {"formation_energy_eV_per_atom": -0.002, "energy_above_hull_meV_per_atom": 67, "cohesive_energy_eV_per_atom": 4.12, "band_gap_eV": 0.0, "states_at_fermi_level_per_eV_per_atom": 0.45, "unenhanced_sommerfeld_coefficient_mJ_per_K2_per_mol_of_atoms": 1.06, "density_g_per_cm3": 6.96, "volume_Å3_per_atom": 19.02, "magnetic_order": "ferromagnetic", "kind_of_order_is_decided_in_this_method": false, "net_moment_μB_per_formula_unit": 5.77, "formation_energy_with_spin_orbit_eV_per_atom": 0.004, "band_gap_with_spin_orbit_eV": 0.0, "states_at_fermi_level_with_spin_orbit_per_eV_per_atom": 0.42, "dimensions_of_bonding": 2, "is_polar": false, "nearest_neighbours_Å": {"Fe–Fe": 2.29, "Fe–Te": 2.64}, "neighbours": {"Fe1": "7 Fe (1 at 2.29, 3 at 2.49 and 3 at 2.95 Å) and 3 Te at 2.64 Å", "Fe2": "9 Fe (3 at 2.49, 3 at 2.65 and 3 at 2.95 Å) and 4 Te (1 at 2.74 and 3 at 2.94 Å)", "Te": "7 Fe (3 at 2.64, 1 at 2.74 and 3 at 2.94 Å)"}, "lowest_mixture_of_other_formulas": [{"formula": "FeTe", "space_group": "Cmme", "share_of_atoms": 0.667, "formation_energy_eV_per_atom": -0.103, "structure_is_from": "the Materials Project"}, {"formula": "Fe", "share_of_atoms": 0.333}], "energy_above_that_mixture_meV_per_atom": 67}, "structure": {"cell": {"a": 4.186, "c": 7.518}, "sites": [["Fe", "2c", 0, 0, 0.1526], ["Fe", "2d", "1/3", "2/3", 0.0716], ["Te", "2d", "1/3", "2/3", 0.7066]], "relaxed_in": "r²SCAN+rVV10", "before_relaxation": {"source": "a calculated one from the Alexandria database", "space_group": "P-3m1", "cell": {"a": 4.016, "c": 7.879}, "sites": [["Fe", "2c", 0, 0, 0.1481], ["Fe", "2d", "1/3", "2/3", 0.056], ["Te", "2d", "1/3", "2/3", 0.7094]]}}, "notes_on_the_results": {"notes": ["Another state ties with parallel spins, which are shown by convention.", "Through its 3 Te, Fe1 shares edges with 3 Fe, and corners with 12 Fe (Fe–Te–Fe 66 to 122°). Through its 4 Te, Fe2 shares edges with 6 Fe, and corners with 12 Fe (Fe–Te–Fe 66 to 122°).", "The strongest bonds, judged by their lengths, form layers, and the shortest contact between those is Te–Te at 3.94 Å.", "The magnetic order is undecided, since the lowest states are too close to rank with confidence."]}, "run_times": {"relaxation_and_ground_state": ["The learned potential PET-OMat, first guess at the structure, which DFT may not use (6 atoms): 9 s on 4 vCPUs (AMD EPYC).", "r²SCAN+rVV10 single point, 9 runs (6 atoms): from 6 s (450 k-points, light settings) to 33 s (450 k-points, spin-polarised, light settings) on 4 vCPUs (AMD EPYC), summing to 2.4 min.", "r²SCAN+rVV10 single point, 13 runs (spin-polarised, light settings): from 6 s (12 atoms, 225 k-points) to 32 s (24 atoms, 144 k-points) on 16 vCPUs (AMD EPYC), summing to 2.6 min.", "r²SCAN+rVV10 relaxation, 13 runs (spin-polarised): from 10 s (6 atoms, 375 k-points, 5 steps) to 85 s (24 atoms, 288 k-points, 3 steps) on 16 vCPUs (AMD EPYC), summing to 8.5 min.", "r²SCAN+rVV10 single point with band energies (6 atoms, 1,152 k-points, bands at 238 k-points, spin-polarised): 15 s on 16 vCPUs (AMD EPYC).", "r²SCAN+rVV10 single point with density of states (6 atoms, 196 k-points, 1,568-point k-mesh for the density of states, spin-polarised): 9 s on 16 vCPUs (AMD EPYC).", "r²SCAN+rVV10+SOC single point with density of states (6 atoms, 196 k-points, 1,568-point k-mesh for the density of states): 21 s on 16 vCPUs (AMD EPYC).", "Together these used 3.3 vCPU-hours."]}}